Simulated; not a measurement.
{"formula": "Rb3CeDy3Se8", "space_group": "R-3m", "property": "refractive index and optical absorption", "method": {"name": "r²SCAN+rVV10 by independent particles, moved to HSE06's gap, without excitons, local fields, phonons or spin–orbit coupling", "program": "our DFT code", "known_error": "We have no test with 4f electrons held in the core, and in our tests on 54 other crystals with direct gaps over 1.2 eV, it missed the refractive index measured below the gap by 3% on average."}, "notes": ["The 4f electrons of Dy are held in the core, so every transition from or to them is missing, and the real crystal can absorb light below these onsets. r²SCAN+rVV10 misplaces the f levels of Ce, so the transitions from or to them are unreliable.", "The onsets share the error of HSE06's gap. In our three tests on gaps that end in an empty f level, HSE06 without spin–orbit coupling lay 0 to 1.1 eV above the measured optical gap.", "The remaining notes are on the crystal's structure and ground state.", "Dy is calculated as trivalent, with its 4f electrons held in the core, so their moment and levels are left out. Its PAW file is pslibrary's, regenerated with an added f projector that was set by agreement with VASP.", "r²SCAN leaves the 4f electron of trivalent Ce at the Fermi level, which can make an insulator a metal. A partly filled 4f shell has several states in r²SCAN, and a calculation can end in one that is up to 0.1 eV per atom above the lowest."], "caution": "Some of these results are doubtful; see the notes after them.", "structure": {"cell": {"a": 8.325, "c": 23.976}, "sites": [["Rb", "9d", 0.5, 0, 0.5], ["Ce", "3a", 0, 0, 0], ["Dy", "9e", 0.5, 0, 0], ["Se", "6c", 0, 0, 0.268], ["Se", "18h", 0.1668, 0.8332, 0.0649]], "relaxed_in": "r²SCAN+rVV10", "starting_structure": "a calculated one from the Alexandria database"}, "values": {"refractive_index_at_long_wavelengths": 2.28, "electronic_permittivity": 5.18, "refractive_index_at_589_nm": 2.52, "refractive_index_at_589_nm_by_polarisation": {"across c": 2.64, "along c": 2.26}, "birefringence_at_long_wavelengths": 0.202, "birefringence_at_589_nm": 0.381, "abbe_number": null, "onset_of_direct_absorption_at_1_per_μm_eV": 2.36, "onset_above_band_gap_eV": 0.41, "onset_of_direct_absorption_at_10_per_μm_eV": 2.58, "direct_absorption_at_589_nm_per_μm": 0.15, "efficiency_of_an_ideal_solar_cell_0.5_μm_thick_by_direct_absorption_percent": 14.4}, "ground_state": {"method": "r²SCAN+rVV10", "program": "our DFT code", "energy_above_hull_meV_per_atom": 25, "magnetic_order_without_the_4f_moments_of_Dy": "none"}, "notes_on_the_results": {"notes": ["Every transition is moved up by 0.95 eV, which makes the least direct gap 2.02 eV, as in HSE06. The band gap in HSE06 is 1.95 eV, and without phonons nothing is absorbed between the two.", "The transition across r²SCAN+rVV10's least direct gap, at Γ, is forbidden or nearly so: its Kane energy 2|p|²/m is under 0.01 eV. The first transition at that point whose mean Kane energy is 1 eV or more lies 1.93 eV higher.", "Direct absorption that is under 1 per μm, but can still matter in a thick piece, begins at the least direct gap of 2.02 eV.", "Some polarisation reaches 1 per μm at 2.34 eV, and at 2.46 eV all of them do, a spread of 0.12 eV. By axis, it is first reached at 2.34 eV across c and 2.46 eV along c.", "Up to 9 eV, the mean ε₂, smoothed by 0.1 eV, has peaks of 2.6 at 2.9 eV, 7.2 at 4.6 eV and 7.7 at 7.4 eV.", "Light of 589 nm lies above the direct gap, so the index there is the real part of a complex one, which we haven't tested and which can change fast with the wavelength. The mean index rises by 0.3352 from 656 to 486 nm, for an Abbe number of 4.5, which doesn't count, since the crystal absorbs at or near those wavelengths.", "Sunlight (AM1.5G) offers 15.6 mA/cm² above the band gap of 1.95 eV, of which a film 500 nm thick on a mirror, with no reflection at its front, absorbs 9.5 by direct transitions. With only the radiative loss of a perfect absorber with that gap, a film's efficiency would be 14.4%.", "The remaining notes are on the crystal's structure and ground state.", "At its size, the gap in r²SCAN+rVV10 is typically 20 to 40% too narrow, by our tests, and can be under half the real one.", "Its Ce comes out tetravalent, with no moment, which is doubtful in a compound without N, O, F or Cl: in our tests Ce was trivalent in all 30 such compounds that had a gap and a measured structure, though most of their formulas ask for that. So the real crystal, if it exists, may have moments on Ce, and then a narrower gap or none, whatever the method's usual error."]}, "run_times": {"this_property": ["Our DFT code, HSE06 single point with band energies (15 atoms, 50 k-points, bands at 2 k-points): 4.8 min on 16 vCPUs (Intel Xeon).", "Our DFT code, r²SCAN+rVV10 single point with independent-particle optics (15 atoms, 50 k-points, 210 bands, k·p interpolation between the k-points): 4.2 min on 4 vCPUs (Intel Xeon).", "Our DFT code, r²SCAN+rVV10 single point with independent-particle optics (15 atoms, 50 k-points, 1 k-point for the optics, 52 empty bands): 2.6 min on 4 vCPUs (Intel Xeon).", "Together these used 1.7 vCPU-hours."]}}